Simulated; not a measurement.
{"formula": "C15H20N4", "space_group": "C2/m", "property": "band gap", "method": {"name": "HSE06, without phonons or spin–orbit coupling, but for the values that name the coupling", "program": "dft", "known_error": ""}, "notes": ["HSE06's band edges were sought on its k-mesh, at points where the ground state's bands lie at or near their edges, and where its own levels pointed to a narrower gap. So a place that symmetry doesn't fix is usually taken from those bands, and is only rough.", "Coordinates of k are in the reciprocal axes of the conventional cell."], "values": {"band_gap_eV": 3.7, "gap_type": "indirect", "valence_top_at": "near k = (0.4, 0.13, 0.33)", "conduction_bottom_at": "zone-boundary point k = (0, 1, 0)", "least_direct_gap_eV": 3.75, "least_direct_gap_at": "near k = (0.4, 0.2, 0.25)", "band_gap_with_spin_orbit_eV": 3.7}, "structure": {"cell": {"a": 8.243, "b": 10.042, "c": 14.006, "beta": 97.66}, "sites": [["C", "4i", 0.081, 0, 0.1928], ["C", "8j", 0.0044, 0.1127, 0.2463], ["C", "8j", 0.0592, 0.0774, 0.3533], ["C", "8j", 0.1265, 0.4235, 0.6489], ["C", "8j", 0.18, 0.0774, 0.7701], ["C", "8j", 0.2165, 0.3758, 0.136], ["C", "8j", 0.2231, 0.0765, 0.9572], ["C", "8j", 0.2288, 0.1246, 0.4008], ["H", "4i", 0.0428, 0, 0.1158], ["H", "4i", 0.2137, 0, 0.2029], ["H", "8j", 0.0298, 0.1164, 0.6025], ["H", "8j", 0.0134, 0.3854, 0.6085], ["H", "8j", 0.0304, 0.2148, 0.2269], ["H", "8j", 0.1032, 0.1203, 0.9619], ["H", "8j", 0.1347, 0.3817, 0.7213], ["H", "8j", 0.1932, 0.3859, 0.9817], ["H", "8j", 0.2004, 0.268, 0.1354], ["H", "8j", 0.2398, 0.1164, 0.7108], ["H", "8j", 0.2314, 0.2321, 0.4115], ["N", "8j", 0.0533, 0.4378, 0.137], ["N", "8j", 0.2516, 0.0621, 0.4977]], "relaxed_in": "r²SCAN+rVV10", "starting_structure": "a measured one from the Crystallography Open Database"}, "ground_state": {"method": "r²SCAN+rVV10", "program": "dft", "energy_above_hull_meV_per_atom": 217, "band_gap_eV": 2.36, "magnetic_order": "none"}, "notes_on_the_results": {"notes": ["Spin–orbit coupling doesn't change the gap in r²SCAN on this structure, and so is taken not to change HSE06's."]}, "run_times": {"this_property": ["HSE06 single point with band energies (78 atoms, 18 k-points, bands at 7 k-points): 37 s on 32 vCPUs (Intel Xeon).", "r²SCAN single point, 2 runs (78 atoms): 6 s (18 k-points) and 22 s (72 k-points) on 16 vCPUs (Intel Xeon).", "r²SCAN single point with band energies, 3 runs (78 atoms, 18 k-points): from 13 s (bands at 54 k-points) to 30 s (bands at 51 k-points) on 16 vCPUs, summing to 59 s.", "r²SCAN+SOC single point with band energies (78 atoms, 18 k-points, with a search for the band edges over many further k-points): 31 s on 16 vCPUs (Intel Xeon).", "Together these used 51 vCPU-minutes.", "Of these, the runs added for a study of the band edges with spin–orbit coupling (methods run: r²SCAN, r²SCAN+SOC) used 31 vCPU-minutes.", "A calculation may also rest on runs that weren't added for it."]}}